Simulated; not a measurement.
{"formula": "Tl2PbTe2", "space_group": "R-3m", "property": "orbital make-up of the electronic states", "method": {"name": "r²SCAN+rVV10, with Löwdin's projections of the states", "program": "our DFT code", "known_error": "In our tests on 61 crystals, our DFT code and VASP agreed within 0.05 eV on a centre and 1 point on a share nine times in ten, but another choice of orbitals often changes a share by 10 to 60% of itself, and typically moves a centre by 0.1 eV, or by 0.3 for an early metal's d and 0.7 for a metal's p."}, "notes": ["Our DFT code projects the states on free atoms' orbitals, made orthogonal by Löwdin's method, and our own script averages over energy, so counts and shares are approximate.", "A shell's centre is the mean energy of the middle 80% of its filled states, over all its element's atoms, and its marks are the means around their 10% and 90% points. Its count includes its share of the bonds, so a formally empty shell has one too.", "Energies are from the valence-band top, and states are counted down to −17 eV. A shell may have gaps between its marks, so its centre is a mean and needn't be a level. Weight in a distant band can pull a mark far out, and the centre too.", "The shares of the highest filled and the lowest empty state are means over any states that are degenerate with them. Those within 0.3 eV can differ, since a flatter band nearby can outweigh that state.", "The rest of the states lies in shells that aren't named, such as most elements' outer s, or in no orbital, as between the atoms.", "These states are calculated without spin–orbit coupling, which would split Pb 6p, Te 5p and Tl 6p, and could mix or swap the make-up of the band edges.", "The remaining notes are on the crystal's structure and ground state.", "The ground state's two gaps alone don't show whether spin–orbit coupling has inverted the bands.", "Without spin–orbit coupling, the gap in r²SCAN+rVV10 of a compound of Pb, Bi or Po can be far wider than the real one, as it is in PbTe and Bi₂Te₃.", "With spin–orbit coupling a gap in r²SCAN+rVV10 is usually too narrow, unless the bands are inverted, so it needn't be nearer the real one than the gap without."], "structure": {"cell": {"a": 4.679, "c": 27.204}, "sites": [["Tl", "6c", 0, 0, 0.2038], ["Pb", "3a", 0, 0, 0], ["Te", "6c", 0, 0, 0.4]], "relaxed_in": "r²SCAN+rVV10", "starting_structure": "a calculated one from the Alexandria database"}, "values": {"filled_shells": {"Tl 6s": {"electrons_per_atom": 1.7, "centre_eV": -5.66, "lower_mark_eV": -7.7, "upper_mark_eV": -1.6}, "Tl 6p": {"electrons_per_atom": 1.3, "centre_eV": null, "lower_mark_eV": null, "upper_mark_eV": -1.2}, "Pb 6s": {"electrons_per_atom": 1.9, "centre_eV": -7.94, "lower_mark_eV": -10.2, "upper_mark_eV": -2.6}, "Pb 6p": {"electrons_per_atom": 1.8, "centre_eV": null, "lower_mark_eV": null, "upper_mark_eV": -1.7}, "Te 5s": {"electrons_per_atom": 1.7, "centre_eV": -11.07, "lower_mark_eV": -12.2, "upper_mark_eV": -7.9}, "Te 5p": {"electrons_per_atom": 4.4, "centre_eV": -2.36, "lower_mark_eV": -5.6, "upper_mark_eV": -1.0}}, "shares_within_0.3_eV_of_the_valence_band_top_percent": {"Te 5p": 60, "Tl 6s": 21, "Pb 6p": 7, "Pb 6s": 5, "Tl 6p": 3, "Te 5s": 2, "the rest": 2}, "shares_within_0.3_eV_of_the_conduction_band_bottom_percent": {"Tl 6p": 50, "Pb 6p": 28, "Te 5s": 10, "Tl 6s": 5, "Te 5p": 4, "the rest": 4}, "shares_of_the_highest_filled_state_percent": {"Te 5p": 64, "Tl 6s": 24, "Pb 6s": 10, "the rest": 2}, "shares_of_the_lowest_empty_state_percent": {"Tl 6p": 51, "Pb 6p": 31, "Te 5s": 8, "Tl 6s": 6, "Te 5p": 1, "the rest": 3}}, "ground_state": {"method": "r²SCAN+rVV10", "program": "our DFT code", "energy_above_hull_meV_per_atom": 24, "magnetic_order": "none"}, "notes_on_the_results": {"notes": ["Part of Tl 6p lies far down, among the s bands, which pull its lower mark down to −11.0 eV, and can pull its centre too, which comes out at −3.98 eV, so neither is given as a value.", "Part of Pb 6p lies far down, among the s bands, which pull its lower mark down to −10.3 eV, and can pull its centre too, which comes out at −3.57 eV, so neither is given as a value.", "The remaining notes are on the crystal's structure and ground state.", "The crystal's relaxation began in space group C2/m with 5 atoms in the primitive cell, and ended within 0.03 Å of the higher symmetry of space group R-3m."]}, "run_times": {"this_property": ["Our DFT code, r²SCAN+rVV10 single point with density of states (5 atoms, 7×7×7 k-mesh, 14×14×14 k-mesh for the density of states): 22 s on 16 vCPUs (AMD EPYC)."]}}